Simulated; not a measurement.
{"formula": "LaYMgZn", "space_group": "P4mm", "property": "electric field gradients and quadrupole couplings", "method": {"name": "r²SCAN", "program": "dft", "known_error": "In our tests on 74 crystals, none a known magnet or with a U, 83 quadrupole couplings lay typically 10% from the measured ones, but small ones can be far off, and in four salts with nearly degenerate d orbitals Fe's Mössbauer splittings were mostly 1.6 to 3 times too large."}, "notes": ["The gradients are for atoms at rest. Vzz is the tensor's principal value of largest size. A coupling is the size of eQVzz/h, for the isotope's tabulated quadrupole moment Q (Stone, IAEA, INDC(NDS)-0833, 2021).", "The gradients are those of the magnetic state, whose order, uneven filling of the orbitals or slight distortion can give a site a gradient or an asymmetry that the structure's symmetry forbids. Where it makes a site's atoms differ, the largest is given. An NQR line leaves out the hyperfine field of that order, which would split it."], "caution": "Some of these results are doubtful; see the notes after them.", "values": {"sites": {"La": {"Vzz_1e21_V_per_m2": -7.04, "asymmetry": 0.0, "Vzz_axis": "along c (towards a neighbouring Y)", "isotope": "139La", "quadrupole_coupling_size_MHz": 35.1, "highest_NQR_line_MHz": 7.51}, "Y": {"Vzz_1e21_V_per_m2": 2.74, "asymmetry": 0.0}, "Mg": {"Vzz_1e21_V_per_m2": -0.17, "asymmetry": 0.0, "isotope": "25Mg", "quadrupole_coupling_size_MHz": 0.808, "highest_NQR_line_MHz": 0.242}, "Zn": {"Vzz_1e21_V_per_m2": -0.73, "asymmetry": 0.0, "isotope": "67Zn", "quadrupole_coupling_size_MHz": 2.15, "highest_NQR_line_MHz": 0.645}}}, "structure": {"cell": {"a": 3.683, "c": 7.965}, "sites": [["La", "1a", 0, 0, 0], ["Y", "1a", 0, 0, 0.4452], ["Mg", "1b", 0.5, 0.5, 0.7045], ["Zn", "1b", 0.5, 0.5, 0.2497]], "relaxed_in": "r²SCAN", "starting_structure": "a calculated one from the Alexandria database"}, "ground_state": {"method": "r²SCAN", "program": "dft", "energy_above_hull_meV_per_atom": 24, "magnetic_order": "ferromagnetic"}, "notes_on_the_results": {"notes": ["At Y, Mg and Zn, a coarser mesh of k-points may change the gradient by up to a quarter, or by 0.04 × 10²¹ V/m² where it is small.", "The remaining notes are on the crystal's structure and ground state.", "DFT often gives a metal weak moments that the real one lacks, so this one's may not be real."]}, "run_times": {"this_property": ["r²SCAN single point with electric field gradients, 2 runs (4 atoms, spin-polarised): 59 s (3,584 k-points) and 2.2 min (9,000 k-points) on 16 vCPUs (AMD EPYC)."]}}